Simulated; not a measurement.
{"material": "amorphous Ga₀.₈Al₀.₂O₁.₀₉N₀.₂₇ on 4H-SiC", "family": "amorphous insulators on GaN and silicon carbide", "design": {"channel": "4H-SiC", "host": "Ga", "guest": "Al", "share": 0.2, "nitrogen": 0.2}, "what": "one periodic stack of amorphous Ga₀.₈Al₀.₂O₁.₀₉N₀.₂₇ and 4H-SiC(0001), with two interfaces", "formula": "Al10Ga40C120H24N16O63Si120", "method": "Quenched from the melt with the learned potential PET-MAD, and partly relaxed in r²SCAN with the channel's inner planes held. The barriers use this stack's line-up, HSE06 edges for the channel, and dielectric-dependent PBE0 edges for the vibrating glass. The channel is two mirrored halves, whose backs are capped with hydrogen and face each other across a gap.", "check_against_measurements": {"summary": "Barriers for holes were compared with 18 photoemission values from three groups, mostly of simple oxides on GaN. A change of insulator within one group's values was 0.63 eV off, against 1.03 eV for predicting no change, but among the metal oxides alone it was hardly better than predicting no change. Barriers for electrons failed the same check (1.6 eV off, no better than no change), and oxynitrides, the interface's own dipole and the other properties are unchecked.", "properties": {"barrier for holes": {"bar": "missed, with an error in a change of 0.63 eV, where 0.5 was allowed and predicting no change gives 1.03", "least_change_taken_as_resolved": "0.65 eV"}}, "failed": {"barrier for electrons": "an error in a change of 1.63 eV, against a bar of 0.50 and 1.60 for predicting no change"}}, "known_limit": "Against 12 measured cases on GaN and SiC, ten of this method's conduction edges were within about 0.8 eV, as often high as low. MgO's was about 3 eV too low, and that of an oxide of Al and Ti 1.5 eV too high. So a change in the barrier for electrons between insulators was no better than predicting none.", "caveats": ["By our own rule, a cell is partly crystallised if its cations' strongest Bragg peak is over half a perfect crystal's. Glassy ones have 0.15 to 0.4 of it, and some lie between.", "The hybrid's gaps of these glasses can miss those of real films by about 2 eV either way. Silica's is 9.9 eV against a measured 8.9 (Afanas'ev and Stesmans, 2000), and MgO's barriers on GaN are 2.3 eV for holes and 0.1 for electrons, against a measured 1.2 and 2.8 (Supardan and colleagues, 2019)."], "quench_ps": 13.8, "partly_crystallised": false, "strongest_bragg_peak_of_the_cations": 0.362, "barriers_ev": {"electrons": -0.797, "holes": 1.854}, "r2scan_gap_at_one_k_point_ev": 1.923, "largest_force_left_ev_angstrom": 0.214, "structure_from_learned_potential": {"lattice_angstrom": [[9.228, 5.328, 0.0], [-9.228, 5.328, 0.0], [0.0, 0.0, 45.183]], "sites_fractional": [["Si", 0.9939, 0.5049, 0.6074], ["Si", 0.1592, 0.8327, 0.607], ["Si", 0.997, 0.0015, 0.6054], ["Si", 0.1604, 0.3345, 0.6076], ["Si", 0.3275, 0.666, 0.6067], ["Si", 0.3285, 0.1677, 0.6055], ["Si", 0.4976, 0.5027, 0.6073], ["Si", 0.6635, 0.8386, 0.6082], ["Si", 0.4967, 0.0008, 0.6076], ["Si", 0.6642, 0.3351, 0.6075], ["Si", 0.8301, 0.672, 0.6049], ["Si", 0.835, 0.1723, 0.6063], ["C", 0.1622, 0.6687, 0.5926], ["C", 0.3291, 0.0002, 0.5928], ["C", 0.1631, 0.1685, 0.5926], ["C", 0.3301, 0.4998, 0.5934], ["C", 0.4976, 0.8349, 0.5933], ["C", 0.4976, 0.3346, 0.5932], ["C", 0.6627, 0.6716, 0.593], ["C", 0.8307, 0.0023, 0.5931], ["C", 0.6651, 0.1686, 0.5936], ["C", 0.8273, 0.5023, 0.5926], ["C", 0.9977, 0.8363, 0.5918], ["C", 0.9973, 0.3388, 0.5924], ["Si", 0.1659, 0.667, 0.5511], ["Si", 0.3325, 0.9995, 0.5511], ["Si", 0.1662, 0.1671, 0.5508], ["Si", 0.3326, 0.4998, 0.5514], ["Si", 0.4998, 0.8336, 0.5513], ["Si", 0.4998, 0.3336, 0.5511], ["Si", 0.6656, 0.6678, 0.551], ["Si", 0.8325, 0.0, 0.5509], ["Si", 0.6663, 0.1671, 0.5513], ["Si", 0.8321, 0.4998, 0.5509], ["Si", 0.0002, 0.8339, 0.5504], ["Si", 0.9998, 0.3348, 0.551], ["C", 0.1667, 0.5, 0.537], ["C", 0.3333, 0.8333, 0.537], ["C", 0.1667, 1.0, 0.537], ["C", 0.3333, 0.3333, 0.537], ["C", 0.5, 0.6667, 0.537], ["C", 0.5, 0.1667, 0.537], ["C", 0.6667, 0.5, 0.537], ["C", 0.8333, 0.8333, 0.537], ["C", 0.6667, 1.0, 0.537], ["C", 0.8333, 0.3333, 0.537], ["C", 0.0, 0.6667, 0.537], ["C", 0.0, 0.1667, 0.537], ["Si", 0.1667, 0.5, 0.4951], ["Si", 0.3333, 0.8333, 0.4951], ["Si", 0.1667, 1.0, 0.4951], ["Si", 0.3333, 0.3333, 0.4951], ["Si", 0.5, 0.6667, 0.4951], ["Si", 0.5, 0.1667, 0.4951], ["Si", 0.6667, 0.5, 0.4951], ["Si", 0.8333, 0.8333, 0.4951], ["Si", 0.6667, 1.0, 0.4951], ["Si", 0.8333, 0.3333, 0.4951], ["Si", 0.0, 0.6667, 0.4951], ["Si", 0.0, 0.1667, 0.4951], ["C", 0.1667, 0.6667, 0.4811], ["C", 0.3333, 0.0, 0.4811], ["C", 0.1667, 0.1667, 0.4811], ["C", 0.3333, 0.5, 0.4811], ["C", 0.5, 0.8333, 0.4811], ["C", 0.5, 0.3333, 0.4811], ["C", 0.6667, 0.6667, 0.4811], ["C", 0.8333, 0.0, 0.4811], ["C", 0.6667, 0.1667, 0.4811], ["C", 0.8333, 0.5, 0.4811], ["C", 0.0, 0.8333, 0.4811], ["C", 0.0, 0.3333, 0.4811], ["Si", 0.1667, 0.6667, 0.4393], ["Si", 0.3333, 0.0, 0.4393], ["Si", 0.1667, 0.1667, 0.4393], ["Si", 0.3333, 0.5, 0.4393], ["Si", 0.5, 0.8333, 0.4393], ["Si", 0.5, 0.3333, 0.4393], ["Si", 0.6667, 0.6667, 0.4393], ["Si", 0.8333, 0.0, 0.4393], ["Si", 0.6667, 0.1667, 0.4393], ["Si", 0.8333, 0.5, 0.4393], ["Si", 0.0, 0.8333, 0.4393], ["Si", 0.0, 0.3333, 0.4393], ["C", 1.0, 0.5, 0.4255], ["C", 0.1667, 0.8333, 0.4255], ["C", 0.0, 0.0, 0.4255], ["C", 0.1667, 0.3333, 0.4255], ["C", 0.3333, 0.6667, 0.4255], ["C", 0.3333, 0.1667, 0.4255], ["C", 0.5, 0.5, 0.4255], ["C", 0.6667, 0.8333, 0.4255], ["C", 0.5, 1.0, 0.4255], ["C", 0.6667, 0.3333, 0.4255], ["C", 0.8333, 0.6667, 0.4255], ["C", 0.8333, 0.1667, 0.4255], ["Si", 1.0, 0.5, 0.3836], ["Si", 0.1667, 0.8333, 0.3836], ["Si", 0.0, 0.0, 0.3836], ["Si", 0.1667, 0.3333, 0.3836], ["Si", 0.3333, 0.6667, 0.3836], ["Si", 0.3333, 0.1667, 0.3836], ["Si", 0.5, 0.5, 0.3836], ["Si", 0.6667, 0.8333, 0.3836], ["Si", 0.5, 1.0, 0.3836], ["Si", 0.6667, 0.3333, 0.3836], ["Si", 0.8333, 0.6667, 0.3836], ["Si", 0.8333, 0.1667, 0.3836], ["C", 0.1667, 0.6667, 0.3697], ["C", 0.3333, 0.0, 0.3697], ["C", 0.1667, 0.1667, 0.3697], ["C", 0.3333, 0.5, 0.3697], ["C", 0.5, 0.8333, 0.3697], ["C", 0.5, 0.3333, 0.3697], ["C", 0.6667, 0.6667, 0.3697], ["C", 0.8333, 0.0, 0.3697], ["C", 0.6667, 0.1667, 0.3697], ["C", 0.8333, 0.5, 0.3697], ["C", 0.0, 0.8333, 0.3697], ["C", 0.0, 0.3333, 0.3697], ["H", 0.1667, 0.6667, 0.346], ["H", 0.3333, 0.0, 0.346], ["H", 0.1667, 0.1667, 0.346], ["H", 0.3333, 0.5, 0.346], ["H", 0.5, 0.8333, 0.346], ["H", 0.5, 0.3333, 0.346], ["H", 0.6667, 0.6667, 0.346], ["H", 0.8333, 0.0, 0.346], ["H", 0.6667, 0.1667, 0.346], ["H", 0.8333, 0.5, 0.346], ["H", 0.0, 0.8333, 0.346], ["H", 0.0, 0.3333, 0.346], ["Si", 0.0042, 0.5002, 0.9996], ["Si", 0.1687, 0.834, 0.0002], ["Si", 0.0039, 0.0045, 0.0007], ["Si", 0.1701, 0.3352, 0.0002], ["Si", 0.3373, 0.6685, 0.9999], ["Si", 0.3352, 0.1669, 0.0007], ["Si", 0.5008, 0.5022, 0.9995], ["Si", 0.6692, 0.8377, 0.9998], ["Si", 0.5002, 0.0007, 0.0005], ["Si", 0.6724, 0.3349, 0.9991], ["Si", 0.8366, 0.6655, 0.9989], ["Si", 0.8355, 0.1695, 0.9995], ["C", 0.1691, 0.667, 0.0135], ["C", 0.3355, 0.0014, 0.0146], ["C", 0.1706, 0.1698, 0.0144], ["C", 0.3337, 0.5013, 0.0143], ["C", 0.502, 0.8351, 0.0139], ["C", 0.504, 0.3348, 0.0128], ["C", 0.6699, 0.6697, 0.0128], ["C", 0.8358, 0.0032, 0.0137], ["C", 0.6687, 0.1669, 0.0134], ["C", 0.8372, 0.5003, 0.0138], ["C", 0.0013, 0.8352, 0.0134], ["C", 0.0021, 0.3332, 0.0135], ["Si", 0.1669, 0.6665, 0.0555], ["Si", 0.3337, 0.0002, 0.056], ["Si", 0.1675, 0.1674, 0.056], ["Si", 0.3331, 0.5002, 0.0557], ["Si", 0.5002, 0.8334, 0.0557], ["Si", 0.501, 0.3337, 0.0552], ["Si", 0.6674, 0.6673, 0.0551], ["Si", 0.8335, 0.0005, 0.0557], ["Si", 0.6671, 0.1668, 0.0555], ["Si", 0.834, 0.5001, 0.0555], ["Si", 0.9999, 0.8334, 0.0554], ["Si", 0.0002, 0.3332, 0.0556], ["C", 0.1667, 0.5, 0.0695], ["C", 0.3333, 0.8333, 0.0695], ["C", 0.1667, 1.0, 0.0695], ["C", 0.3333, 0.3333, 0.0695], ["C", 0.5, 0.6667, 0.0695], ["C", 0.5, 0.1667, 0.0695], ["C", 0.6667, 0.5, 0.0695], ["C", 0.8333, 0.8333, 0.0695], ["C", 0.6667, 1.0, 0.0695], ["C", 0.8333, 0.3333, 0.0695], ["C", 0.0, 0.6667, 0.0695], ["C", 0.0, 0.1667, 0.0695], ["Si", 0.1667, 0.5, 0.1115], ["Si", 0.3333, 0.8333, 0.1115], ["Si", 0.1667, 1.0, 0.1115], ["Si", 0.3333, 0.3333, 0.1115], ["Si", 0.5, 0.6667, 0.1115], ["Si", 0.5, 0.1667, 0.1115], ["Si", 0.6667, 0.5, 0.1115], ["Si", 0.8333, 0.8333, 0.1115], ["Si", 0.6667, 1.0, 0.1115], ["Si", 0.8333, 0.3333, 0.1115], ["Si", 0.0, 0.6667, 0.1115], ["Si", 0.0, 0.1667, 0.1115], ["C", 0.1667, 0.6667, 0.1254], ["C", 0.3333, 0.0, 0.1254], ["C", 0.1667, 0.1667, 0.1254], ["C", 0.3333, 0.5, 0.1254], ["C", 0.5, 0.8333, 0.1254], ["C", 0.5, 0.3333, 0.1254], ["C", 0.6667, 0.6667, 0.1254], ["C", 0.8333, 0.0, 0.1254], ["C", 0.6667, 0.1667, 0.1254], ["C", 0.8333, 0.5, 0.1254], ["C", 0.0, 0.8333, 0.1254], ["C", 0.0, 0.3333, 0.1254], ["Si", 0.1667, 0.6667, 0.1672], ["Si", 0.3333, 0.0, 0.1672], ["Si", 0.1667, 0.1667, 0.1672], ["Si", 0.3333, 0.5, 0.1672], ["Si", 0.5, 0.8333, 0.1672], ["Si", 0.5, 0.3333, 0.1672], ["Si", 0.6667, 0.6667, 0.1672], ["Si", 0.8333, 0.0, 0.1672], ["Si", 0.6667, 0.1667, 0.1672], ["Si", 0.8333, 0.5, 0.1672], ["Si", 0.0, 0.8333, 0.1672], ["Si", 0.0, 0.3333, 0.1672], ["C", 1.0, 0.5, 0.181], ["C", 0.1667, 0.8333, 0.181], ["C", 0.0, 0.0, 0.181], ["C", 0.1667, 0.3333, 0.181], ["C", 0.3333, 0.6667, 0.181], ["C", 0.3333, 0.1667, 0.181], ["C", 0.5, 0.5, 0.181], ["C", 0.6667, 0.8333, 0.181], ["C", 0.5, 1.0, 0.181], ["C", 0.6667, 0.3333, 0.181], ["C", 0.8333, 0.6667, 0.181], ["C", 0.8333, 0.1667, 0.181], ["Si", 1.0, 0.5, 0.2229], ["Si", 0.1667, 0.8333, 0.2229], ["Si", 0.0, 0.0, 0.2229], ["Si", 0.1667, 0.3333, 0.2229], ["Si", 0.3333, 0.6667, 0.2229], ["Si", 0.3333, 0.1667, 0.2229], ["Si", 0.5, 0.5, 0.2229], ["Si", 0.6667, 0.8333, 0.2229], ["Si", 0.5, 1.0, 0.2229], ["Si", 0.6667, 0.3333, 0.2229], ["Si", 0.8333, 0.6667, 0.2229], ["Si", 0.8333, 0.1667, 0.2229], ["C", 0.1667, 0.6667, 0.2369], ["C", 0.3333, 0.0, 0.2369], ["C", 0.1667, 0.1667, 0.2369], ["C", 0.3333, 0.5, 0.2369], ["C", 0.5, 0.8333, 0.2369], ["C", 0.5, 0.3333, 0.2369], ["C", 0.6667, 0.6667, 0.2369], ["C", 0.8333, 0.0, 0.2369], ["C", 0.6667, 0.1667, 0.2369], ["C", 0.8333, 0.5, 0.2369], ["C", 0.0, 0.8333, 0.2369], ["C", 0.0, 0.3333, 0.2369], ["H", 0.1667, 0.6667, 0.2605], ["H", 0.3333, 0.0, 0.2605], ["H", 0.1667, 0.1667, 0.2605], ["H", 0.3333, 0.5, 0.2605], ["H", 0.5, 0.8333, 0.2605], ["H", 0.5, 0.3333, 0.2605], ["H", 0.6667, 0.6667, 0.2605], ["H", 0.8333, 0.0, 0.2605], ["H", 0.6667, 0.1667, 0.2605], ["H", 0.8333, 0.5, 0.2605], ["H", 0.0, 0.8333, 0.2605], ["H", 0.0, 0.3333, 0.2605], ["N", 0.2717, 0.9428, 0.8191], ["Ga", 0.1203, 0.8589, 0.7251], ["Ga", 0.93, 0.9852, 0.7369], ["O", 0.3238, 0.673, 0.6423], ["Ga", 0.1539, 0.0056, 0.6635], ["Ga", 0.7285, 0.2693, 0.7887], ["O", 0.5344, 0.24, 0.698], ["N", 0.4608, 0.8777, 0.7885], ["O", 0.1748, 0.0109, 0.9203], ["Al", 0.1813, 0.1711, 0.9408], ["Ga", 0.8559, 0.5254, 0.9382], ["O", 0.1476, 0.4399, 0.6934], ["O", 0.6734, 0.8656, 0.9634], ["O", 0.3073, 0.3276, 0.7231], ["N", 0.9964, 0.6642, 0.9061], ["N", 0.1048, 0.5747, 0.7898], ["O", 0.0994, 0.0267, 0.7548], ["Ga", 0.479, 0.1529, 0.6611], ["O", 0.3554, 0.6715, 0.9633], ["Ga", 0.5005, 0.8429, 0.9374], ["Ga", 0.4388, 0.0314, 0.8881], ["O", 0.2012, 0.2317, 0.8674], ["Ga", 0.2142, 0.1859, 0.7756], ["Ga", 0.7273, 0.3727, 0.6858], ["O", 0.9868, 0.5522, 0.8455], ["O", 0.6809, 0.3914, 0.8628], ["N", 0.7832, 0.5634, 0.6921], ["Ga", 0.1092, 0.9454, 0.8304], ["Ga", 0.1456, 0.5421, 0.8301], ["O", 0.5044, 0.6808, 0.9179], ["Ga", 0.2368, 0.6266, 0.7066], ["O", 0.4211, 0.1778, 0.8695], ["O", 0.0259, 0.9273, 0.8685], ["N", 0.3479, 0.8683, 0.9146], ["Ga", 0.5209, 0.3355, 0.9001], ["N", 0.6743, 0.7861, 0.865], ["Ga", 0.8657, 0.4766, 0.88], ["O", 0.1711, 0.3333, 0.9627], ["O", 0.492, 0.0005, 0.9635], ["O", 0.8434, 0.6544, 0.9634], ["Ga", 0.9451, 0.1634, 0.8234], ["O", 0.853, 0.1774, 0.6429], ["Ga", 0.5895, 0.4908, 0.7909], ["Ga", 0.3204, 0.8308, 0.6594], ["Al", 0.0178, 0.8506, 0.9056], ["N", 0.1952, 0.5007, 0.9145], ["O", 0.4852, 0.5022, 0.9645], ["Al", 0.272, 0.3271, 0.8298], ["O", 0.509, 0.5092, 0.6432], ["O", 0.8478, 0.3051, 0.6949], ["N", 0.2411, 0.0155, 0.6993], ["O", 0.335, 0.6899, 0.8419], ["O", 0.4034, 0.7919, 0.6933], ["O", 0.5718, 0.1687, 0.812], ["O", 0.8352, 0.6867, 0.641], ["Ga", 0.6939, 0.9702, 0.8755], ["Ga", 0.4061, 0.8852, 0.829], ["O", 0.9181, 0.8033, 0.7277], ["Ga", 0.4952, 0.6583, 0.8454], ["O", 0.76, 0.4632, 0.7933], ["O", 0.104, 0.6916, 0.7025], ["O", 0.0238, 0.1711, 0.9189], ["Al", 0.5393, 0.2685, 0.839], ["Ga", 0.3719, 0.0097, 0.7816], ["O", 0.3162, 0.1475, 0.9641], ["N", 0.2567, 0.3783, 0.7835], ["O", 0.3911, 0.4748, 0.8577], ["Al", 0.3673, 0.5249, 0.9406], ["Ga", 0.9756, 0.6519, 0.6677], ["O", 0.6858, 0.0147, 0.9165], ["Ga", 0.7774, 0.8077, 0.8263], ["Ga", 0.859, 0.0343, 0.6655], ["O", 0.6728, 0.5211, 0.9114], ["Ga", 0.1824, 0.6767, 0.9107], ["N", 0.1455, 0.8304, 0.6463], ["Al", 0.5824, 0.8347, 0.6831], ["Al", 0.3113, 0.9866, 0.9436], ["O", 0.321, 0.161, 0.6427], ["Ga", 0.2824, 0.7199, 0.771], ["Ga", 0.8446, 0.0025, 0.9407], ["O", 0.9006, 0.2824, 0.8012], ["O", 0.8793, 0.109, 0.8626], ["Ga", 0.1178, 0.2746, 0.713], ["O", 0.1821, 0.8402, 0.9648], ["O", 0.9989, 0.0866, 0.6966], ["O", 0.9951, 0.0001, 0.6426], ["O", 0.6773, 0.8575, 0.6457], ["N", 0.5725, 0.5371, 0.7523], ["O", 0.6806, 0.137, 0.7573], ["O", 0.5298, 0.1741, 0.9186], ["Ga", 0.7243, 0.6469, 0.7255], ["O", 0.1192, 0.3623, 0.8362], ["O", 0.8375, 0.1756, 0.9614], ["Ga", 0.2547, 0.4021, 0.8877], ["O", 0.6918, 0.3323, 0.9631], ["O", 0.6051, 0.6512, 0.8127], ["O", 0.8556, 0.8581, 0.916], ["O", 0.4513, 0.3423, 0.817], ["O", 0.6291, 0.705, 0.6952], ["O", 0.1151, 0.1229, 0.8156], ["Ga", 0.3646, 0.1827, 0.7208], ["Ga", 0.0289, 0.0974, 0.8811], ["N", 0.8558, 0.3601, 0.9148], ["O", 0.3447, 0.3453, 0.9183], ["Ga", 0.669, 0.6072, 0.6655], ["O", 0.932, 0.7761, 0.8157], ["O", 0.7409, 0.9079, 0.7475], ["N", 0.9855, 0.2336, 0.744], ["O", 0.7896, 0.9767, 0.8092], ["O", 0.2435, 0.8558, 0.754], ["O", 0.0097, 0.0312, 0.9646], ["Ga", 0.0105, 0.3688, 0.6623], ["Al", 0.6996, 0.2052, 0.9356], ["O", 0.5384, 0.9828, 0.8603], ["Ga", 0.6573, 0.9557, 0.7764], ["Ga", 0.8012, 0.1635, 0.7241], ["Ga", 0.9441, 0.6036, 0.8075], ["O", 0.7178, 0.0096, 0.6945], ["O", 0.3844, 0.1713, 0.7624], ["Ga", 0.0694, 0.3768, 0.7746], ["Ga", 0.6756, 0.6942, 0.904], ["Al", 0.3798, 0.478, 0.75], ["O", 0.6475, 0.3216, 0.6445], ["Al", 0.0205, 0.3634, 0.9352], ["N", 0.977, 0.5039, 0.6447], ["N", 0.4878, 0.9976, 0.6457], ["O", 0.1405, 0.3228, 0.643], ["O", 0.309, 0.6015, 0.7428], ["O", 0.0077, 0.4892, 0.9631]]}, "structure_after_r2scan": {"lattice_angstrom": [[9.228, 5.328, 0.0], [-9.228, 5.328, 0.0], [0.0, 0.0, 45.183]], "sites_fractional": [["Si", 0.9938, 0.5005, 0.607], ["Si", 0.1593, 0.8293, 0.6066], ["Si", 0.997, 0.9989, 0.6055], ["Si", 0.1613, 0.3318, 0.6072], ["Si", 0.3273, 0.6628, 0.6066], ["Si", 0.3283, 0.1652, 0.6054], ["Si", 0.4975, 0.4998, 0.6072], ["Si", 0.6632, 0.8353, 0.608], ["Si", 0.4959, 0.9974, 0.6076], ["Si", 0.6638, 0.3318, 0.6073], ["Si", 0.83, 0.6692, 0.6048], ["Si", 0.8348, 0.1689, 0.6063], ["C", 0.1621, 0.6655, 0.5924], ["C", 0.3291, 0.998, 0.5928], ["C", 0.1632, 0.1658, 0.5926], ["C", 0.3303, 0.4975, 0.5933], ["C", 0.4972, 0.832, 0.5934], ["C", 0.4973, 0.3319, 0.5932], ["C", 0.6629, 0.6689, 0.593], ["C", 0.8304, 0.9995, 0.5932], ["C", 0.6651, 0.1657, 0.5937], ["C", 0.8274, 0.4998, 0.5927], ["C", 0.9975, 0.8339, 0.5919], ["C", 0.9973, 0.3352, 0.5923], ["Si", 0.1658, 0.6665, 0.551], ["Si", 0.3324, 0.999, 0.551], ["Si", 0.1662, 0.1666, 0.5507], ["Si", 0.3327, 0.4994, 0.5513], ["Si", 0.4998, 0.8331, 0.5513], ["Si", 0.4997, 0.3331, 0.5511], ["Si", 0.6656, 0.6673, 0.551], ["Si", 0.8325, 0.9996, 0.551], ["Si", 0.6664, 0.1665, 0.5513], ["Si", 0.832, 0.4993, 0.5509], ["Si", 0.0002, 0.8336, 0.5504], ["Si", 0.9997, 0.3342, 0.5509], ["C", 0.1667, 0.5, 0.537], ["C", 0.3333, 0.8333, 0.537], ["C", 0.1667, 1.0, 0.537], ["C", 0.3333, 0.3333, 0.537], ["C", 0.5, 0.6667, 0.537], ["C", 0.5, 0.1667, 0.537], ["C", 0.6667, 0.5, 0.537], ["C", 0.8333, 0.8333, 0.537], ["C", 0.6667, 1.0, 0.537], ["C", 0.8333, 0.3333, 0.537], ["C", 0.0, 0.6667, 0.537], ["C", 0.0, 0.1667, 0.537], ["Si", 0.1667, 0.5, 0.4951], ["Si", 0.3333, 0.8333, 0.4951], ["Si", 0.1667, 1.0, 0.4951], ["Si", 0.3333, 0.3333, 0.4951], ["Si", 0.5, 0.6667, 0.4951], ["Si", 0.5, 0.1667, 0.4951], ["Si", 0.6667, 0.5, 0.4951], ["Si", 0.8333, 0.8333, 0.4951], ["Si", 0.6667, 1.0, 0.4951], ["Si", 0.8333, 0.3333, 0.4951], ["Si", 0.0, 0.6667, 0.4951], ["Si", 0.0, 0.1667, 0.4951], ["C", 0.1667, 0.6667, 0.4811], ["C", 0.3333, 0.0, 0.4811], ["C", 0.1667, 0.1667, 0.4811], ["C", 0.3333, 0.5, 0.4811], ["C", 0.5, 0.8333, 0.4811], ["C", 0.5, 0.3333, 0.4811], ["C", 0.6667, 0.6667, 0.4811], ["C", 0.8333, 0.0, 0.4811], ["C", 0.6667, 0.1667, 0.4811], ["C", 0.8333, 0.5, 0.4811], ["C", 0.0, 0.8333, 0.4811], ["C", 0.0, 0.3333, 0.4811], ["Si", 0.1667, 0.6667, 0.4393], ["Si", 0.3333, 0.0, 0.4393], ["Si", 0.1667, 0.1667, 0.4393], ["Si", 0.3333, 0.5, 0.4393], ["Si", 0.5, 0.8333, 0.4393], ["Si", 0.5, 0.3333, 0.4393], ["Si", 0.6667, 0.6667, 0.4393], ["Si", 0.8333, 0.0, 0.4393], ["Si", 0.6667, 0.1667, 0.4393], ["Si", 0.8333, 0.5, 0.4393], ["Si", 0.0, 0.8333, 0.4393], ["Si", 0.0, 0.3333, 0.4393], ["C", 1.0, 0.5, 0.4255], ["C", 0.1667, 0.8333, 0.4255], ["C", 0.0, 0.0, 0.4255], ["C", 0.1667, 0.3333, 0.4255], ["C", 0.3333, 0.6667, 0.4255], ["C", 0.3333, 0.1667, 0.4255], ["C", 0.5, 0.5, 0.4255], ["C", 0.6667, 0.8333, 0.4255], ["C", 0.5, 1.0, 0.4255], ["C", 0.6667, 0.3333, 0.4255], ["C", 0.8333, 0.6667, 0.4255], ["C", 0.8333, 0.1667, 0.4255], ["Si", 1.0, 0.5, 0.3836], ["Si", 0.1667, 0.8333, 0.3836], ["Si", 0.0, 0.0, 0.3836], ["Si", 0.1667, 0.3333, 0.3836], ["Si", 0.3333, 0.6667, 0.3836], ["Si", 0.3333, 0.1667, 0.3836], ["Si", 0.5, 0.5, 0.3836], ["Si", 0.6667, 0.8333, 0.3836], ["Si", 0.5, 1.0, 0.3836], ["Si", 0.6667, 0.3333, 0.3836], ["Si", 0.8333, 0.6667, 0.3836], ["Si", 0.8333, 0.1667, 0.3836], ["C", 0.1667, 0.6667, 0.3697], ["C", 0.3333, 0.0, 0.3697], ["C", 0.1667, 0.1667, 0.3697], ["C", 0.3333, 0.5, 0.3697], ["C", 0.5, 0.8333, 0.3697], ["C", 0.5, 0.3333, 0.3697], ["C", 0.6667, 0.6667, 0.3697], ["C", 0.8333, 0.0, 0.3697], ["C", 0.6667, 0.1667, 0.3697], ["C", 0.8333, 0.5, 0.3697], ["C", 0.0, 0.8333, 0.3697], ["C", 0.0, 0.3333, 0.3697], ["H", 0.1667, 0.6667, 0.346], ["H", 0.3333, 0.0, 0.346], ["H", 0.1667, 0.1667, 0.346], ["H", 0.3333, 0.5, 0.346], ["H", 0.5, 0.8333, 0.346], ["H", 0.5, 0.3333, 0.346], ["H", 0.6667, 0.6667, 0.346], ["H", 0.8333, 0.0, 0.346], ["H", 0.6667, 0.1667, 0.346], ["H", 0.8333, 0.5, 0.346], ["H", 0.0, 0.8333, 0.346], ["H", 0.0, 0.3333, 0.346], ["Si", 0.0055, 0.4991, 0.0002], ["Si", 0.1712, 0.8339, 0.9997], ["Si", 0.0041, 0.0026, 0.0007], ["Si", 0.169, 0.333, 0.0002], ["Si", 0.3383, 0.6672, 0.9996], ["Si", 0.3357, 0.1657, 0.0009], ["Si", 0.5004, 0.4998, 0.9991], ["Si", 0.67, 0.836, 0.9999], ["Si", 0.5021, 0.9994, 0.0009], ["Si", 0.6731, 0.334, 0.9997], ["Si", 0.8365, 0.6633, 0.9988], ["Si", 0.8361, 0.1677, 0.9996], ["C", 0.1705, 0.6667, 0.0133], ["C", 0.3368, 0.0006, 0.0146], ["C", 0.1705, 0.1683, 0.0143], ["C", 0.3339, 0.4996, 0.0139], ["C", 0.5027, 0.8333, 0.0139], ["C", 0.5044, 0.334, 0.0128], ["C", 0.6697, 0.6675, 0.0125], ["C", 0.8365, 0.0016, 0.0137], ["C", 0.6696, 0.1658, 0.0137], ["C", 0.8382, 0.4994, 0.0141], ["C", 0.0024, 0.8337, 0.0129], ["C", 0.0023, 0.3317, 0.0137], ["Si", 0.1673, 0.6665, 0.0554], ["Si", 0.3339, 0.0, 0.0559], ["Si", 0.1674, 0.1672, 0.0559], ["Si", 0.333, 0.4998, 0.0556], ["Si", 0.5001, 0.8329, 0.0557], ["Si", 0.501, 0.3335, 0.0552], ["Si", 0.6672, 0.6668, 0.055], ["Si", 0.8336, 0.0002, 0.0557], ["Si", 0.6672, 0.1665, 0.0557], ["Si", 0.8342, 0.5, 0.0556], ["Si", 0.0001, 0.8331, 0.0552], ["Si", 0.0002, 0.3328, 0.0557], ["C", 0.1667, 0.5, 0.0695], ["C", 0.3333, 0.8333, 0.0695], ["C", 0.1667, 1.0, 0.0695], ["C", 0.3333, 0.3333, 0.0695], ["C", 0.5, 0.6667, 0.0695], ["C", 0.5, 0.1667, 0.0695], ["C", 0.6667, 0.5, 0.0695], ["C", 0.8333, 0.8333, 0.0695], ["C", 0.6667, 1.0, 0.0695], ["C", 0.8333, 0.3333, 0.0695], ["C", 0.0, 0.6667, 0.0695], ["C", 0.0, 0.1667, 0.0695], ["Si", 0.1667, 0.5, 0.1115], ["Si", 0.3333, 0.8333, 0.1115], ["Si", 0.1667, 1.0, 0.1115], ["Si", 0.3333, 0.3333, 0.1115], ["Si", 0.5, 0.6667, 0.1115], ["Si", 0.5, 0.1667, 0.1115], ["Si", 0.6667, 0.5, 0.1115], ["Si", 0.8333, 0.8333, 0.1115], ["Si", 0.6667, 1.0, 0.1115], ["Si", 0.8333, 0.3333, 0.1115], ["Si", 0.0, 0.6667, 0.1115], ["Si", 0.0, 0.1667, 0.1115], ["C", 0.1667, 0.6667, 0.1254], ["C", 0.3333, 0.0, 0.1254], ["C", 0.1667, 0.1667, 0.1254], ["C", 0.3333, 0.5, 0.1254], ["C", 0.5, 0.8333, 0.1254], ["C", 0.5, 0.3333, 0.1254], ["C", 0.6667, 0.6667, 0.1254], ["C", 0.8333, 0.0, 0.1254], ["C", 0.6667, 0.1667, 0.1254], ["C", 0.8333, 0.5, 0.1254], ["C", 0.0, 0.8333, 0.1254], ["C", 0.0, 0.3333, 0.1254], ["Si", 0.1667, 0.6667, 0.1672], ["Si", 0.3333, 0.0, 0.1672], ["Si", 0.1667, 0.1667, 0.1672], ["Si", 0.3333, 0.5, 0.1672], ["Si", 0.5, 0.8333, 0.1672], ["Si", 0.5, 0.3333, 0.1672], ["Si", 0.6667, 0.6667, 0.1672], ["Si", 0.8333, 0.0, 0.1672], ["Si", 0.6667, 0.1667, 0.1672], ["Si", 0.8333, 0.5, 0.1672], ["Si", 0.0, 0.8333, 0.1672], ["Si", 0.0, 0.3333, 0.1672], ["C", 1.0, 0.5, 0.181], ["C", 0.1667, 0.8333, 0.181], ["C", 0.0, 0.0, 0.181], ["C", 0.1667, 0.3333, 0.181], ["C", 0.3333, 0.6667, 0.181], ["C", 0.3333, 0.1667, 0.181], ["C", 0.5, 0.5, 0.181], ["C", 0.6667, 0.8333, 0.181], ["C", 0.5, 1.0, 0.181], ["C", 0.6667, 0.3333, 0.181], ["C", 0.8333, 0.6667, 0.181], ["C", 0.8333, 0.1667, 0.181], ["Si", 1.0, 0.5, 0.2229], ["Si", 0.1667, 0.8333, 0.2229], ["Si", 0.0, 0.0, 0.2229], ["Si", 0.1667, 0.3333, 0.2229], ["Si", 0.3333, 0.6667, 0.2229], ["Si", 0.3333, 0.1667, 0.2229], ["Si", 0.5, 0.5, 0.2229], ["Si", 0.6667, 0.8333, 0.2229], ["Si", 0.5, 1.0, 0.2229], ["Si", 0.6667, 0.3333, 0.2229], ["Si", 0.8333, 0.6667, 0.2229], ["Si", 0.8333, 0.1667, 0.2229], ["C", 0.1667, 0.6667, 0.2369], ["C", 0.3333, 0.0, 0.2369], ["C", 0.1667, 0.1667, 0.2369], ["C", 0.3333, 0.5, 0.2369], ["C", 0.5, 0.8333, 0.2369], ["C", 0.5, 0.3333, 0.2369], ["C", 0.6667, 0.6667, 0.2369], ["C", 0.8333, 0.0, 0.2369], ["C", 0.6667, 0.1667, 0.2369], ["C", 0.8333, 0.5, 0.2369], ["C", 0.0, 0.8333, 0.2369], ["C", 0.0, 0.3333, 0.2369], ["H", 0.1667, 0.6667, 0.2605], ["H", 0.3333, 0.0, 0.2605], ["H", 0.1667, 0.1667, 0.2605], ["H", 0.3333, 0.5, 0.2605], ["H", 0.5, 0.8333, 0.2605], ["H", 0.5, 0.3333, 0.2605], ["H", 0.6667, 0.6667, 0.2605], ["H", 0.8333, 0.0, 0.2605], ["H", 0.6667, 0.1667, 0.2605], ["H", 0.8333, 0.5, 0.2605], ["H", 0.0, 0.8333, 0.2605], ["H", 0.0, 0.3333, 0.2605], ["N", 0.2804, 0.9415, 0.8197], ["Ga", 0.1187, 0.8423, 0.7236], ["Ga", 0.9302, 0.9693, 0.7355], ["O", 0.3213, 0.6665, 0.6423], ["Ga", 0.1554, 0.9976, 0.6629], ["Ga", 0.7416, 0.2543, 0.7896], ["O", 0.5326, 0.2307, 0.6982], ["N", 0.4564, 0.8693, 0.7867], ["O", 0.1804, 0.0098, 0.9205], ["Al", 0.1793, 0.1659, 0.9411], ["Ga", 0.8699, 0.5216, 0.9404], ["O", 0.1488, 0.4298, 0.6935], ["O", 0.675, 0.8628, 0.9634], ["O", 0.307, 0.3158, 0.7246], ["N", 0.0031, 0.6609, 0.9087], ["N", 0.1097, 0.5578, 0.7923], ["O", 0.0974, 0.0162, 0.7545], ["Ga", 0.4781, 0.1473, 0.6609], ["O", 0.3568, 0.6686, 0.9629], ["Ga", 0.506, 0.8388, 0.9376], ["Ga", 0.4581, 0.0358, 0.8886], ["O", 0.2233, 0.225, 0.8653], ["Ga", 0.2072, 0.1673, 0.7775], ["Ga", 0.7272, 0.3613, 0.6855], ["O", 0.0331, 0.5776, 0.851], ["O", 0.759, 0.4383, 0.8489], ["N", 0.7823, 0.5518, 0.6915], ["Ga", 0.107, 0.921, 0.8312], ["Ga", 0.175, 0.5602, 0.8314], ["O", 0.5094, 0.6757, 0.9179], ["Ga", 0.2411, 0.6158, 0.7066], ["O", 0.4808, 0.2091, 0.8713], ["O", 0.035, 0.9175, 0.8697], ["N", 0.3572, 0.8685, 0.9143], ["Ga", 0.5, 0.3265, 0.9056], ["N", 0.6864, 0.7812, 0.8651], ["Ga", 0.8858, 0.4841, 0.8819], ["O", 0.1641, 0.3278, 0.9625], ["O", 0.4993, 0.9986, 0.9639], ["O", 0.8398, 0.6471, 0.9633], ["Ga", 0.9286, 0.1159, 0.8203], ["O", 0.8543, 0.173, 0.643], ["Ga", 0.603, 0.4822, 0.7898], ["Ga", 0.3206, 0.8238, 0.6597], ["Al", 0.0223, 0.8456, 0.9073], ["N", 0.1987, 0.4963, 0.9142], ["O", 0.4818, 0.4947, 0.9639], ["Al", 0.3062, 0.3419, 0.831], ["O", 0.5081, 0.5044, 0.643], ["O", 0.8502, 0.2978, 0.6955], ["N", 0.239, 0.0053, 0.6992], ["O", 0.3649, 0.7047, 0.8414], ["O", 0.406, 0.7822, 0.6935], ["O", 0.5944, 0.1639, 0.8154], ["O", 0.8359, 0.6825, 0.6411], ["Ga", 0.7077, 0.9646, 0.8756], ["Ga", 0.4303, 0.9005, 0.8283], ["O", 0.9195, 0.7912, 0.7258], ["Ga", 0.5073, 0.6546, 0.8464], ["O", 0.7695, 0.4474, 0.7899], ["O", 0.1078, 0.6805, 0.7013], ["O", 0.0272, 0.1627, 0.9174], ["Al", 0.5818, 0.289, 0.8389], ["Ga", 0.3563, 0.987, 0.78], ["O", 0.3164, 0.1469, 0.9644], ["N", 0.2627, 0.3626, 0.7864], ["O", 0.4233, 0.4757, 0.8618], ["Al", 0.3662, 0.5204, 0.9397], ["Ga", 0.9754, 0.6434, 0.6667], ["O", 0.6929, 0.009, 0.916], ["Ga", 0.7781, 0.7875, 0.8266], ["Ga", 0.8579, 0.0283, 0.6652], ["O", 0.6693, 0.505, 0.9065], ["Ga", 0.191, 0.6763, 0.9117], ["N", 0.1459, 0.8237, 0.6461], ["Al", 0.5854, 0.8269, 0.6832], ["Al", 0.3241, 0.9919, 0.9434], ["O", 0.3205, 0.1559, 0.6428], ["Ga", 0.2753, 0.7012, 0.7716], ["Ga", 0.8457, 0.9951, 0.9402], ["O", 0.9136, 0.2658, 0.8046], ["O", 0.8927, 0.0977, 0.8611], ["Ga", 0.1194, 0.2681, 0.7142], ["O", 0.1911, 0.8428, 0.9643], ["O", 0.9957, 0.0823, 0.6976], ["O", 0.9957, 0.996, 0.6429], ["O", 0.6771, 0.8535, 0.6457], ["N", 0.5758, 0.5261, 0.7519], ["O", 0.6894, 0.1261, 0.7579], ["O", 0.5185, 0.1635, 0.9226], ["Ga", 0.7245, 0.6347, 0.7244], ["O", 0.1704, 0.397, 0.8434], ["O", 0.8384, 0.1731, 0.9615], ["Ga", 0.2497, 0.4025, 0.8839], ["O", 0.6958, 0.3325, 0.9637], ["O", 0.6072, 0.6359, 0.8126], ["O", 0.8562, 0.8463, 0.9169], ["O", 0.4735, 0.3418, 0.8177], ["O", 0.6313, 0.6962, 0.6949], ["O", 0.0877, 0.0829, 0.8145], ["Ga", 0.3624, 0.1709, 0.7211], ["Ga", 0.0483, 0.0953, 0.8795], ["N", 0.8569, 0.3547, 0.9153], ["O", 0.335, 0.3352, 0.9188], ["Ga", 0.6692, 0.597, 0.665], ["O", 0.929, 0.7513, 0.8184], ["O", 0.7434, 0.8928, 0.7472], ["N", 0.9921, 0.2331, 0.7457], ["O", 0.7679, 0.9445, 0.8087], ["O", 0.2304, 0.8328, 0.754], ["O", 0.0097, 0.0285, 0.9644], ["Ga", 0.0142, 0.3631, 0.6619], ["Al", 0.6999, 0.2035, 0.9375], ["O", 0.5555, 0.9848, 0.8611], ["Ga", 0.6494, 0.9365, 0.7743], ["Ga", 0.8099, 0.1587, 0.7244], ["Ga", 0.9173, 0.5626, 0.8176], ["O", 0.7194, 0.002, 0.6951], ["O", 0.3792, 0.1547, 0.7629], ["Ga", 0.0778, 0.369, 0.7774], ["Ga", 0.6776, 0.6833, 0.9036], ["Al", 0.3823, 0.4642, 0.7512], ["O", 0.6462, 0.3157, 0.6445], ["Al", 0.0245, 0.357, 0.9357], ["N", 0.9762, 0.4951, 0.6446], ["N", 0.4861, 0.9917, 0.6458], ["O", 0.1428, 0.3187, 0.6426], ["O", 0.3091, 0.5857, 0.7435], ["O", 0.0109, 0.4869, 0.9635]]}, "definitions": "The barrier for holes is the channel's valence edge less the insulator's, and that for electrons is the insulator's conduction edge less the channel's. By our own rule, the glass's valence edge passes over one filled level for every 20 anions, which in oxides usually puts it 0.2 to 0.7 eV under the highest, and with nitrogen can put it further. Its conduction edge passes over up to as many empty levels that are spread over fewer than ten atoms.", "run_times": ["r²SCAN and HSE06 on the channel's crystal (8 atoms): 8 s on 16 vCPUs (Intel Xeon).", "melt, quench and vibrations of the glass with PET-MAD, 6 runs (130 atoms): 993 to 3,132 s each on 4 vCPUs (AMD EPYC, Intel Xeon).", "r²SCAN relaxation of the glass in the DFT code, 6 runs (130 atoms): 230 to 452 s each on 16 vCPUs (Intel Xeon).", "levels of the glass in the DFT code, once with HSE06 and twice with dielectric-dependent PBE0, 6 runs (130 atoms): 553 to 973 s each on 16 vCPUs (AMD EPYC, Intel Xeon).", "melt and quench of the insulator on the channel with PET-MAD, 10 runs (297 atoms): 1,329 to 4,866 s each on 16 vCPUs (AMD EPYC).", "r²SCAN relaxation of the stack in the DFT code, 10 runs (393 atoms): 196 to 638 s each on 16 vCPUs (Intel Xeon)."]}